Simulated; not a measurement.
{"film": "amorphous InGaZnO₄", "defect": "one added H", "method": "Plane-wave PAW DFT in VASP 6.6.1, with the potentials In_d, Ga_d_GW, Zn, O and H, at 450 eV, in a periodic amorphous cell of about 72 metal atoms, made self-consistent at the one k-point (¼, ¼, ¼). Each run begins with a rough one in PBEsol, which in a charged cell gives a BRMIX warning, as it starts from neutral atoms. Every run is a single point at a structure that r²SCAN relaxed in our DFT code, in a cell that a learned potential had quenched. A defect's structure is a minimum from a search about one site. It needn't be the lowest there, nor its charge the stable one. The cell has one defect for about 100 O, and a uniform background cancels any charge. Its O are matched to the perfect film's by the least movement, which also names any vacant site, and a distance from the defect is from the nearest of that site and its H. r²SCAN and LAK are meta-GGAs, and HSE06 is a screened hybrid. A quadrupole coupling, as NMR sees it, is C_Q = eQV_zz/h, where V_zz is the largest principal value in size of the electric field gradient at the nucleus, with the atoms at rest and no spin. η is that tensor's asymmetry, from 0 to 1, and near 1 the sign of C_Q means little. Q is 2.85783 for ²H, −25.58 for ¹⁷O, 772 for ¹¹⁵In, 107 for ⁷¹Ga and 122 for ⁶⁷Zn, in mb (Pyykkö, Mol. Phys. 116, 1328, 2018), the last good to 8%. The cores are frozen, so their polarisation is left out. The atoms described are any H, any hydroxyl's O, the nearest metal to any H on metal and, where electrons are trapped, the nearby metal or pair of metals whose spheres gain most s electrons in r²SCAN. Beside an H, those must also match the metals that hold the electrons in our DFT code. If that leaves no O or no metal, the most changed one is added, which is that within 4 Å whose 1s level the defect moves most, up or down. In, Ga and Zn count as bonded to O within 2.65, 2.35 and 2.5 Å, and to H within 2.45, 2.2 and 2.25, and H to O within 1.3.", "film's_making": "The film is modelled by 8 cubic, periodic and stoichiometric cells of 168 atoms, with no surface and no hydrogen of their own. A learned potential cooled each from a melt, at 10 K/ps from 1,900 to 700 K, at no pressure. r²SCAN relaxed the cells to zero pressure, though a cube keeps a shear stress of about 1 GPa, and aged them: it put a vacancy (neutral, and +2) or a proton at each O, or a hydride beside each metal atom, relaxed, undid that and relaxed again, and kept any form that was over 0.04 eV lower with no O–O or metal–metal bond. A wider search can still find lower ones. A sputtered or ALD film isn't made so, and its structure may differ.", "known_errors": "Against PySCF's r²SCAN with all electrons in 11 small molecules, the gradients at In, Ga and Zn were on average 10 to 12% too small with the usual potentials, and 2 to 4% with semicore ones, which free the next s and p shells. With either they were about 4% too small at O, and 3% too large at H. In four cells of amorphous InGaZnO₄, semicore potentials raised In's by 10%, Ga's by 9% and Zn's by 4%. No value here is corrected for that. In five defects' cells with the usual potentials, a cutoff of 600 eV or four k-points moved an element's in r²SCAN by under 1% on average. No larger cell was tried, and no second code has repeated a film.", "lab_check": "Against seven measured couplings of Zn, Ga and O in crystalline oxides and hydroxides, r²SCAN's median miss was 20%, which misses our bar of 15%, LAK's 20% and HSE06's 18%. r²SCAN's were 20 to 26% too small at three Ga, 43% at the one Zn, and up to 17% too large at three O. With semicore potentials, which we tried afterwards, its median miss was 18%. We found none at In or H, or in a film.", "series": "Quadrupole couplings: added H atoms in amorphous InGaZnO₄", "cell": {"name": "cell 6, site 119", "atoms_with_no_defect": "In24 Ga24 Zn24 O96", "side_Å": 12.75, "film's_density_g/cm³": 5.84}, "charge": "+1", "hydrogen_is": "a hydroxyl", "atoms_within_4_Å_of_the_defect_or_described_below,_by_their_numbers_in_this_cell,_xyz_in_Å": "H 168: 0.00 0.00 0.00; O 87: 0.60 0.34 0.77; O 105: -0.89 -0.69 -0.97; Ga 25: 0.33 -0.93 2.10; Zn 58: -0.20 0.59 -2.57; O 128: -0.41 2.26 -1.39; In 17: 2.76 0.19 0.60; O 77: -0.06 -2.54 1.32; In 3: -2.77 0.20 -0.93; In 7: -0.74 -2.82 -0.70; O 119: -2.49 1.70 0.65; O 74: -1.63 -0.59 2.66; Zn 52: -1.98 1.29 2.44; O 123: 2.29 -1.35 2.13; In 1: -0.93 3.28 0.38; O 96: 2.65 2.09 -0.69; O 111: 3.34 -0.53 -1.26; O 143: -0.43 2.69 2.37; Ga 35: 1.28 2.98 -1.69; O 134: 1.16 -3.14 -1.66; O 131: 0.67 0.00 3.71; O 84: -2.08 1.02 -3.01; Ga 47: 1.08 1.75 3.21; O 122: 2.52 1.95 2.13; O 140: 1.63 1.78 -3.17", "about_this_form": ["The film doesn't go back once this defect is undone, so its changes include a lasting rearrangement."], "nuclei": [{"nucleus": "²H of atom 168", "is": "a hydroxyl's H", "neighbours_(and_how_many_O_each_metal_has)": "nearest O at 1.035 and 1.48 Å; its O has Ga at 1.86 Å (5 O), In at 2.17 Å (6 O)", "C_Q_MHz": {"r²SCAN": 0.129, "LAK": 0.124, "HSE06": 0.128}, "η": {"r²SCAN": 0.07, "LAK": 0.08, "HSE06": 0.07}}, {"nucleus": "¹⁷O of atom 87", "is": "a hydroxyl's O", "neighbours_(and_how_many_O_each_metal_has)": "Ga at 1.86 Å (5 O), In at 2.17 Å (6 O); H at 1.035 Å", "from_the_defect_Å": 1.03, "in_the_perfect_film": "Ga at 1.80 Å (4 O), Ga at 1.98 Å (5 O), In at 2.15 Å (6 O)", "moved_from_there_Å": 0.51, "in_the_perfect_film_in_r²SCAN": {"C_Q_MHz": 4.33, "η": 0.56}, "C_Q_MHz": {"r²SCAN": 3.67, "LAK": 3.58, "HSE06": 3.8}, "η": {"r²SCAN": 0.83, "LAK": 0.96, "HSE06": 0.8}}, {"nucleus": "⁶⁷Zn of atom 58", "is": "the most changed metal within 4 Å", "neighbours": "O at 1.96, 1.98, 2.06, 2.16 and 2.27 Å; nearest metal Ga at 2.95 Å", "from_the_defect_Å": 2.64, "in_the_perfect_film": "O at 1.91, 1.94, 2.00 and 2.05 Å; nearest metal Ga at 2.84 Å", "moved_from_there_Å": 0.47, "in_the_perfect_film_in_r²SCAN": {"C_Q_MHz": 47.5, "η": 0.15}, "C_Q_MHz": {"r²SCAN": -19.7, "LAK": -20.2, "HSE06": -20.2}, "η": {"r²SCAN": 0.74, "LAK": 0.75, "HSE06": 0.72}}], "other_atoms_within_4_Å": {"columns": "the atom (and its neighbours), its distance from the defect in Å, C_Q in MHz in the perfect film in r²SCAN, the same here in r²SCAN, LAK and HSE06, and η here in r²SCAN", "rows": ["O 105 (In2Zn, was In2Ga) 1.48 4.23 4.11 3.90 4.29 0.22", "Ga 25 (5 O, was 4 O) 2.32 -18.4 -17.1 -17.4 -17.8 0.41", "O 128 (InGaZn2) 2.68 3.50 3.37 3.12 3.55 0.37", "In 17 (6 O) 2.83 175 177 174 185 0.31", "O 77 (InGa2, was InGa2Zn) 2.86 -2.36 4.39 4.15 4.56 0.49", "In 3 (6 O) 2.93 180 -144 -142 -151 0.76", "In 7 (5 O) 2.99 -222 234 231 248 0.74", "O 119 (In3Zn) 3.08 -1.97 -1.61 -1.52 -1.68 0.61", "O 74 (GaZn3) 3.18 1.91 -1.90 -1.82 -1.96 0.27", "Zn 52 (4 O) 3.40 -20.4 24.0 24.3 24.4 0.46", "O 123 (In2GaZn, was In2Zn) 3.41 5.43 2.30 2.15 2.42 0.83", "In 1 (6 O) 3.43 168 134 133 141 0.73", "O 96 (In2GaZn) 3.44 3.29 3.14 2.95 3.29 0.91", "O 111 (In2Zn) 3.61 3.94 4.03 3.67 4.28 0.55", "O 143 (InGa2Zn) 3.62 1.11 2.57 2.42 2.70 0.90", "Ga 35 (5 O) 3.66 -7.1 5.8 5.8 5.9 0.53", "O 134 (InGa2) 3.74 5.42 5.54 5.07 5.81 0.68", "O 131 (Ga2Zn, was InGaZn2) 3.77 -2.88 -3.97 -3.89 -4.02 0.81", "O 84 (In2Zn2) 3.80 -2.74 -3.24 -2.96 -3.44 0.24", "Ga 47 (4 O, was 5 O) 3.81 -8.2 25.8 26.0 26.8 0.85", "O 122 (In2Ga2) 3.84 3.35 -3.20 -3.03 -3.31 0.70", "O 140 (InGa2Zn2) 3.98 1.46 1.91 1.80 2.02 0.80"]}, "run_times": ["r²SCAN ground state, with core levels and field gradients, in VASP, 2 runs (168 to 169 atoms): 497 to 874 s each on 16 vCPUs (AMD EPYC, Intel Xeon).", "LAK ground state, with core levels and field gradients, in VASP (169 atoms): 1,069 s on 16 vCPUs (AMD EPYC).", "HSE06 ground state, with core levels and field gradients, in VASP (169 atoms): 3,998 s on 16 vCPUs (AMD EPYC)."]}